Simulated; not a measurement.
{"formula": "CaZn2GaSi", "space_group": "I-4m2", "property": "optical response and colour of a metal", "method": {"name": "r²SCAN", "program": "dft", "known_error": "In our tests on 21 metals, its reflectance near 633 nm missed the measured one by 4 percentage points in the median, but by 19 to 28 in copper, TiN and AuAl₂, and in an earlier test by 38 in VN."}, "notes": ["The spectrum is that of independent particles, without local fields or spin–orbit coupling. The free electrons' damping isn't calculated, but taken as 0.1 eV. The transitions between bands are smeared by 0.1 eV, and their lifetimes, which would smooth peaks and dips, are left out.", "A reflectance is a flat surface's at normal incidence, and the colour is that of its mirror reflection in daylight. They and ε are means over polarisations. The film is free-standing and has that mean ε, and the sunlight is AM1.5G. The sphere is far smaller than the wavelength, and a value for a range is a mean over photon energy. The dip is the lowest clear local minimum from 390 to 750 nm, and its place is only rough.", "The lowest plasmon is taken as the first energy at which ε₁ rises through zero with an ε₂ under 2, or under 5 if that zero is sharp. The strongest peak of energy loss can lie far higher. Over 8 eV ε₁ often grazes zero, so the plasmon can be many eV wide, and another zero could have counted. Its energy hasn't been tested against measurement."], "values": {"unscreened_plasma_energy_of_free_electrons_eV": 5.62, "least_unscreened_plasma_energy_over_polarisations_eV": 2.27, "polarisation_of_plasmon_and_onset": "across c", "lowest_plasmon_eV": 13.79, "interband_onset_eV": null, "reflectance_percent": {"450 nm": 55, "550 nm": 57, "633 nm": 63, "650 nm": 63}, "permittivity_at_633_nm": {"ε1": -3.3, "ε2": 30}, "dip_in_reflectance": {"wavelength_nm": 480, "reflectance_percent": 55}, "interband_ε2": {"0.5 eV": 23, "0.75 eV": 20, "1 eV": 19, "1.25 eV": 12, "1.5 eV": 12, "2 eV": 27, "3 eV": 23, "5 eV": 6.4}, "plasmonic_quality_−ε1/ε2_at_633_nm": 0.11, "colour_CIELAB": {"L*": 81, "a*": 3, "b*": 3, "C*": 5}, "sunlight_absorbed_by_an_opaque_piece_percent": 39, "daylight_through_a_10_nm_film_percent": 19, "width_of_hyperbolic_range_eV": 0.41, "absorption_of_a_small_sphere_in_water_um2_per_um3": {"400 to 700 nm": 11, "700 to 1350 nm": 4.9}, "mean_interband_ε2_from_800_to_2500_nm": 17}, "structure": {"cell": {"a": 4.052, "c": 11.094}, "sites": [["Ca", "2a", 0, 0, 0], ["Zn", "4e", 0, 0, 0.3903], ["Ga", "2c", 0, 0.5, 0.25], ["Si", "2d", 0, 0.5, 0.75]], "relaxed_in": "r²SCAN", "starting_structure": "a calculated one from the Open Quantum Materials Database"}, "ground_state": {"method": "r²SCAN", "program": "dft", "energy_above_hull_meV_per_atom": 89, "magnetic_order": "none"}, "notes_on_the_results": {"notes": ["The free electrons' plasma energy is 5.62 eV (6.7 across c and 2.3 along c). The plasmon is given for light polarised across c, where the crystal conducts best. That polarisation's ε₁ first rises through zero at 1.52 eV, but with an ε₂ of 10 that is too damped to count as a plasmon. The lowest zero that is sharp, or has little loss, is the plasmon at 13.79 eV.", "Up to 8 eV, the mean ε₂ of the transitions between bands has a local peak of 37 at 1.8 eV. For light polarised across c, the ε₂ of the transitions between bands is already over 1 at 0.3 eV, the lowest energy that is looked at, so no onset is given. A clear window, in which it stays under 1 just above the plasmon, is looked for only where the plasmon lies under 5 eV.", "At 633 nm, by axis, ε is −12 + 31i across c and 14 + 28i along c. Depending on the polarisation, it reflects 68% across c and 54% along c, a contrast of 14 points.", "Between 0.5 and 5 eV, a small sphere of it in water absorbs with its most prominent peak at 1.48 eV, where its cross-section for each volume is 11 μm² per μm³ and ε is −2.9 + 10i for the polarisation that absorbs most. By 5 eV that cross-section has risen further, to 67. The sphere's plasmon needs ε₁ near −3.5 and a small ε₂.", "From 0.95 eV to 1.36 eV the crystal is hyperbolic: ε₁ is negative for one polarisation and positive for another, and in both larger in size than ε₂. The loss matters least at 1.12 eV, where ε is −29 + 20i across c and 18 + 11i along c. Its lower end is set by the positive ε₁, and just beyond it ε is 14 + 14i along c. Its upper end is set by the negative ε₁, and just beyond it ε is −11 + 12i across c."]}, "run_times": {"this_property": ["r²SCAN single point with independent-particle optics (5 atoms, 800 k-points, 400-point k-mesh for the optics, 59 bands, k·p interpolation between the k-points): 66 s on 4 vCPUs (Intel Xeon)."]}}